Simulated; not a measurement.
{"formula": "La9ScMg2", "space_group": "P4/mmm", "property": "magnetic moments under pressure", "method": {"name": "r²SCAN, from cells of slightly less and more volume with the shape and atoms relaxed, at 0 K", "program": "dft", "known_error": "In our tests of r²SCAN on three strongly magnetic metals, the net moment's fall with pressure was within 12% of the measured one in two of them, but three times too small in YFe₂, and in 29 crystals whose d ln m/d ln V was 1 or more, another meta-GGA found no magnetic order in half, and typically differed by a factor of two in the rest."}, "caution": "The crystal's structure or ground state is in some doubt; see the notes after the results.", "values": {"log_moment_slope_with_log_volume": 8.93, "hydrostatic_bulk_modulus_GPa": 28.3}, "structure": {"cell": {"a": 5.131, "c": 15.445}, "sites": [["La", "1a", 0, 0, 0], ["La", "2e", 0, 0.5, 0.5], ["La", "2g", 0, 0, 0.3341], ["La", "4i", 0, 0.5, 0.1649], ["Sc", "1c", 0.5, 0.5, 0], ["Mg", "2h", 0.5, 0.5, 0.334]], "relaxed_in": "r²SCAN", "starting_structure": "a calculated one from the Alexandria database"}, "ground_state": {"method": "r²SCAN", "program": "dft", "energy_above_hull_meV_per_atom": 46, "magnetic_order": "antiferromagnetic"}, "notes_on_the_results": {"notes": ["With 2% less and more volume (steps of 0.02 in ln V), and the shape and atoms relaxed, in the same magnetic order, the pressure changes by +0.59 and −0.55 GPa, which is a bulk modulus of 28.3 GPa. Each 1% of volume changes a by 0.33% and c by 0.34%.", "The integral of the spin density's size, which is 0.24 μB per atom, changes by −18.11% when squeezed and by +17.59% when stretched, so d ln m/d ln V is 8.93.", "The remaining notes are on the crystal's structure and ground state.", "DFT often gives a metal weak moments that the real one lacks, so this one's may not be real."]}, "run_times": {"this_property": ["r²SCAN relaxation in a fixed cell, 7 runs (24 atoms, 128 k-points, spin-polarised): from 2.6 min (1 step) to 14 min (4 steps) on 16 vCPUs (Intel Xeon), summing to 48 min."]}}